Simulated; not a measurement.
{"formula": "DyNiSb", "space_group": "F-43m", "property": "relaxed structure and ground state", "method": {"name": "AM05", "program": "VASP 6.6.1", "in_general": "The crystal is relaxed with density functional theory in VASP, a plane-wave PAW code, using AM05, a GGA functional, with spin. DFT starts from a learned potential's guess (PET-MAD or PET-OMat) where that lies near the starting structure, and from the starting structure too where the guess goes far. A few collinear magnetic orders are tried wherever a moment survives, and the relaxation keeps the starting symmetry unless such an order lowers it. All this is at 0 K, for perfectly ordered crystals, without zero-point energy, spin–orbit coupling, a Hubbard U or long-range dispersion forces. VASP gives the energies, forces and stresses, and our own optimiser moves the atoms and the cell, with the stress corrected for the finite cutoff.", "caveats": ["Holding 4f in the core can leave false steps in formation energy against La and Lu, which keep it in the valence. We haven't measured them in AM05. A frozen 4f shell overstates the lanthanides' contraction. In our r²SCAN tests against measured cells, insulators' volumes were typically 2% too large with Pr or Nd and 1 to 2% too small with Dy to Tm, against 0.5% too large with Y, La or Lu.", "Our PAW files hold the 4f electrons of Dy in the core, as those of a trivalent ion, so its 4f moments and levels are left out unless a method treats that shell by name."]}, "notes": ["Dy is calculated as trivalent, with its 4f electrons held in the core, so their moment and levels are left out.", "Holding 4f in the core can leave false steps in formation energy against La and Lu, which keep it in the valence. We haven't measured them in AM05. A frozen 4f shell overstates the lanthanides' contraction. In our r²SCAN tests against measured cells, insulators' volumes were typically 2% too large with Pr or Nd and 1 to 2% too small with Dy to Tm, against 0.5% too large with Y, La or Lu."], "values": {"volume_Å3_per_atom": 20.37, "density_g_per_cm3": 9.32, "formation_energy_eV_per_atom": -0.936, "band_gap_eV": 0.33, "least_direct_gap_eV": 1.26, "magnetic_order_without_4f_moments": "none"}, "structure": {"cell": {"a": 6.253}, "sites": [["Dy", "4a", 0, 0, 0], ["Ni", "4c", 0.25, 0.25, 0.25], ["Sb", "4b", 0.5, 0.5, 0.5]], "relaxed_in": "AM05", "starting_structure": "a measured one from the Crystallography Open Database", "before_relaxation": {"space_group": "F-43m", "cell": {"a": 6.308}, "sites": [["Dy", "4a", 0, 0, 0], ["Ni", "4c", 0.25, 0.25, 0.25], ["Sb", "4b", 0.5, 0.5, 0.5]]}}, "measured": ["Measured at an unlisted temperature: a = 6.308 Å (Proc. Rare Earth Res. Conf., 11th 2, 642, 1974; COD 1524279). The relaxed volume is 2.6% smaller."], "notes_on_the_results": {"notes": ["Relaxed DyNiSb: space group F-43m, 3 atoms in the primitive cell, 20.37 Å³ per atom, 9.32 g/cm³", "Neighbours: Dy has 4 Ni at 2.71 Å and 6 Sb at 3.13 Å. Ni has 4 Dy at 2.71 Å and 4 Sb at 2.71 Å. Sb has 4 Ni at 2.71 Å and 6 Dy at 3.13 Å.", "Formation energy: −0.936 eV per atom, from hcp Dy (space group P6_3/mmc), ferromagnetic fcc Ni (space group Fm-3m) and rhombohedral Sb (space group R-3m).", "Magnetism: no moments survive from a start with parallel spins. Dy's 4f moment is left out, since its 4f electrons are held in the core.", "Band gap (AM05): 0.33 eV, indirect, from Γ to X. The least direct gap is 1.26 eV, at a point near k = (0.17, 0.06, 0). Here k is in the reciprocal axes of the conventional cell."]}, "run_times": {"this_calculation": ["VASP, AM05 single point, 3 runs (3 atoms): from 15 s (4×4×4 k-mesh, spin-polarised, light settings) to 23 s (7×7×7 k-mesh) on 16 vCPUs, summing to 60 s.", "The learned potential PET-OMat, finite-difference Hessian to precondition DFT's relaxation (3 atoms): 10 s on 4 vCPUs (AMD EPYC).", "VASP, AM05 relaxation (3 atoms, 6×6×6 k-mesh, 3 steps): 40 s on 16 vCPUs (AMD EPYC).", "VASP, AM05 single point with band energies (3 atoms, 7×7×7 k-mesh, bands at 99 k-points): 32 s on 16 vCPUs (AMD EPYC).", "Together these used 36 vCPU-minutes."]}}